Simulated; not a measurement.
{"formula": "Mg2OsH4", "space_group": "Cmcm", "property": "electric field gradients and quadrupole couplings", "method": {"name": "r²SCAN", "program": "dft", "known_error": "These runs use's own PAW data, which differ from the ground state's."}, "notes": ["The gradients are for atoms at rest. Vzz is the tensor's principal value of largest size. A coupling is the size of eQVzz/h, for the isotope's tabulated quadrupole moment Q (Stone, IAEA, INDC(NDS)-0833, 2021). A site's number counts its element's sites in the structure's order.", "Spin–orbit coupling is left out, which can move the gradients at and beside Os. In our tests it moved some heavy elements' by next to nothing, and Bi's in Bi₂Se₃ by over half.", "We haven't compared a gradient at Os with measurement, so the known error doesn't cover it.", "Our tests had no ²H.", "The remaining notes are on the crystal's structure and ground state.", "The gap in r²SCAN is typically 20 to 30% too narrow, by our tests.", "With spin–orbit coupling a gap in r²SCAN is usually too narrow, so it needn't be nearer the real one than the gap without."], "caution": "Some of these results are doubtful; see the notes after them.", "values": {"sites": {"Mg": {"Vzz_1e21_V_per_m2": 3.01, "asymmetry": 0.82, "isotope": "25Mg", "quadrupole_coupling_size_MHz": 14.5, "highest_NQR_line_MHz": 3.94}, "Os": {"Vzz_1e21_V_per_m2": -10.4, "asymmetry": 0.61, "Vzz_axis": "along a (towards a neighbouring H)", "isotope": "189Os", "quadrupole_coupling_size_MHz": 216, "highest_NQR_line_MHz": 114}, "H1": {"Vzz_1e21_V_per_m2": 1.18, "asymmetry": 0.01, "isotope": "2H", "quadrupole_coupling_size_MHz": 0.081, "highest_NQR_line_MHz": 0.061}, "H2": {"Vzz_1e21_V_per_m2": 1.05, "asymmetry": 0.38, "isotope": "2H", "quadrupole_coupling_size_MHz": 0.072, "highest_NQR_line_MHz": 0.061}}}, "structure": {"cell": {"a": 7.041, "b": 8.384, "c": 4.808}, "sites": [["Mg", "8g", 0.2067, 0.1413, 0.25], ["Os", "4c", 0, 0.8658, 0.25], ["H", "8f", 0, 0.2808, 0.5149], ["H", "8g", 0.2396, 0.8853, 0.25]], "relaxed_in": "r²SCAN", "starting_structure": "a calculated one, made by putting other elements into a structure from the Materials Project or the Crystallography Open Database and relaxing it with the learned potential PET-OMat"}, "ground_state": {"method": "r²SCAN", "program": "dft", "energy_above_hull_meV_per_atom": 0, "magnetic_order": "none"}, "notes_on_the_results": {"notes": ["By Löwdin's projections in the DFT code, Os's d orbitals hold 7.74 electrons, and dxy + dx²−y² − (dxz + dyz)/2 − dz² is +0.08, with z along the axis of Vzz. These counts move charge from anions to cations, so they compare only between sites with like neighbours, and to about 0.03 electron. A positive imbalance makes Vzz more positive, but uneven p orbitals, which aren't counted, often outweigh it.", "Where the asymmetry is near 1, Vzz's sign and axis say little."]}, "run_times": {"this_property": ["r²SCAN single point with electric field gradients (14 atoms, 288 k-points): 11 s on 4 vCPUs (Intel Xeon).", "r²SCAN single point (14 atoms, 288 k-points): 12 s on 4 vCPUs (Intel Xeon).", "Together these used 92 vCPU-seconds."]}}